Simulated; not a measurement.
{"formula": "Ge", "space_group": "Fd-3m", "property": "point defect", "of": {"defect": "Zn on Ge's site"}, "method": {"name": "DD-RSH-CAM supercell at one k-point, with the atoms relaxed from where r²SCAN left them after a search in PBEsol, and corrected for its size, with r²SCAN's changes of energy in a larger supercell of 128 atoms", "program": "VASP 6.6.1, with our DFT code for the band gap and the permittivities, our DFT code for the step to the valence-band top, and pydefect 0.10.1 for the correction", "known_error": "This sort of defect wasn't checked systematically, but donors' levels deeper than 0.1 eV were 0.4 eV from measured ones on average, and anion vacancies' 0.2 eV; those tests had no larger supercell and no relaxation in the hybrid. This method failed a later check on impurities in Ge, which was that check's only host with a gap under 1 eV. It missed 3 of 7 measured levels, and we allowed at most a fifth. With each missed one put at a band edge, it was off by 30% of the gap on average, and a guess of mid-gap by 38%. That leaves out 23 more, which it hadn't settled or hadn't been run for. Any check of this hybrid's levels against measurement, here or in the notes, used r²SCAN's step from the supercell's highest filled level to the valence-band top. None was repeated with the hybrid's own step, which is used here. That step is calculated in our DFT code, and is taken to be the same in VASP."}, "notes": ["Charges from 0 to −2 were calculated, in a supercell of 54 atoms whose images lie 12.0 Å apart. There, at one mean-value k-point, away from Γ, VASP relaxed eight defect structures with PBEsol, and then, with r²SCAN, the best at each charge that the defect held. A relaxation stops, often at its first step in the second functional, once it is predicted to gain under 4 meV more in the first or 8 meV in the second, and that gain is counted. One that runs out of steps may have up to 50 meV left. The size correction (after Kumagai and Oba) uses a static permittivity of 17.5. Across a direct gap of only 0.37 eV that permittivity may be too large, and so the correction too small.", "Only the nearest neighbours are listed, so longer bonds may be left out."], "caution": "Some of these results are doubtful; see the notes after them.", "values": {"host_band_gap_eV": 0.69, "stable_charges": [0, -1, -2], "further_charges_may_be_stable": true, "transition_levels": [{"charges": "0/-1", "above_valence_band_eV": null, "below_conduction_band_eV": null}, {"charges": "-1/-2", "above_valence_band_eV": null, "below_conduction_band_eV": null}]}, "structure": {"origin_choice": 2, "cell": {"a": 5.673}, "sites": [["Ge", "8a", 0.125, 0.125, 0.125]], "relaxed_in": "r²SCAN", "starting_structure": "a measured one from the Crystallography Open Database"}, "ground_state": {"method": "r²SCAN", "program": "our DFT code", "energy_above_hull_meV_per_atom": 0, "magnetic_order": "none"}, "notes_on_the_results": {"notes": ["VASP then relaxed the perfect cell and three of the defect's structures in DD-RSH-CAM, on the same lattice. The perfect cell's atoms hardly moved. The valence-band top is the perfect cell's highest level, moved by DD-RSH-CAM's own step from its k-point to the true top, and the gap of 0.7 eV is DD-RSH-CAM's by our DFT code. The step from the perfect cell's highest filled level to the valence-band top is 0.26 eV, by two DD-RSH-CAM runs in our DFT code on r²SCAN's structures: the perfect supercell at its one k-point, and the crystal's own cell on a k-mesh. Having only one k-point shifts that level, usually downwards through the exact exchange, and counting the step from it cancels that error. DD-RSH-CAM's share of exact exchange falls from 100% at short range to 6% at long range, which is the inverse of the crystal's electronic permittivity, and is half way between at 0.4 Å.", "A carrier is widely spread in the hybrid. In so small a cell its exchange with itself and the size correction then make its level too deep, so that isn't settled. In our tests such acceptors came out 0.15 to 0.35 eV deeper than measured.", "With r²SCAN, VASP also relaxed the states that are stable or nearly so in a larger supercell, of 128 atoms whose images lie 16.0 Å apart, and corrected them likewise. That changed their energies by +0.06 eV at −1 and 0.00 eV at −2. DD-RSH-CAM wasn't run in that cell, and its energies at those charges are given the same changes.", "As the Fermi level rises through the gap, the defect's charge goes from 0 to −1, then −2. (0/−1) isn't settled, and came out 0.32 eV above the valence-band top and 0.37 eV below the conduction-band bottom. (−1/−2) isn't settled, and came out 0.40 eV above the valence-band top and 0.29 eV below the conduction-band bottom. No positive state was found to be stable in the gap.", "Counting from the valence-band top, the study from r²SCAN's energies, in HSE06's gap of 0.8 eV, has (0/−1) not settled; (−1/−2) at 0.26 eV. That puts (−1/−2) 0.50 eV below HSE06's conduction-band bottom.", "At a charge of −2, it has 4 Ge at 2.39 Å, where Ge had 4 Ge at 2.46 Å. At a charge of −1, with one unpaired electron and 52% of the atoms' spin on five Ge and one Zn, it has 4 Ge at 2.39 to 2.44 Å, where Ge had 4 Ge at 2.46 Å. At a charge of 0, it has 4 Ge at 2.39 to 2.49 Å, where Ge had 4 Ge at 2.46 Å.", "The defect's own relaxation in DD-RSH-CAM gained 0.08 eV at 0, 0.04 eV at −1 and 0.04 eV at −2. At a charge of 0 and −1 a carrier has a wide orbital, which in so small a cell gains up to 0.10 eV too much by exchange with itself, so it may be bound that much less.", "The following capture's numbers are only for information, and aren't settled, since its level isn't. At a charge of 0 the defect can capture an electron from the conduction-band bottom, which frees 0.37 eV. The atoms then move, by 1.0 amu^½ Å in mass-weighted distance, and give 0.05 eV to phonons, so the emission peaks at 0.31 eV. They relax too little within the cell for the phonons' energy to be told from noise, but by a classical estimate the band is 0.12 eV wide at half its height at 300 K. As it came, that energy is 32 meV, for a Huang–Rhys factor of 1.7, which is only for information. The two states' parabolas cross 0.46 eV up, which is the classical barrier to capture without light. Any error in DD-RSH-CAM's gap passes into these energies.", "No run was made at a positive charge, since the search stops where PBEsol shows no level of the defect's own for more holes, so such a state isn't ruled out. That near the conduction-band bottom, and at so high a charge, (−1/−2) may not lie in the gap at all, given the error of the correction for the cell's size.", "The functionals r²SCAN, HSE06 and DD-RSH-CAM agree that this defect can turn negative (an acceptor level), and that it is stable at a charge of 0, −1 and −2. A level counts here however deep it is, and needn't dope the crystal. Further charges may be stable in each. No level has a value in two of them. These results aren't independent: each hybrid starts from r²SCAN's structures and spins and tries no other charge, and r²SCAN takes HSE06's band edges.", "The remaining notes are on the crystal's structure and ground state.", "In r²SCAN, a gap as narrow as this crystal's is often half the real one, or less."]}, "run_times": {"this_property": ["Our DFT code, r²SCAN DFPT permittivity and Born charges with their ground state (2 atoms, 9×9×9 k-mesh, further k-points of its own for the field's response): 17 s on 4 vCPUs (Intel Xeon).", "Our DFT code, RPA@r²SCAN dielectric matrix at one q-point with its ground state (2 atoms, 2×2×2 k-mesh, 410 empty bands, 150 eV screening cutoff): 4 s on 4 vCPUs (Intel Xeon).", "Our DFT code, DD-RSH-CAM single point (2 atoms, 7×7×7 k-mesh): 5 s on 16 vCPUs (AMD EPYC).", "Our DFT code, DD-RSH-CAM's screened stand-in single point with band energies (2 atoms, 7×7×7 k-mesh, bands at 3 k-points): 13 s on 16 vCPUs (AMD EPYC).", "Our DFT code, r²SCAN single point (2 atoms, 6×6×6 k-mesh): 4 s on 4 vCPUs (Intel Xeon).", "Our DFT code, HSE06 single point with band energies (2 atoms, 7×7×7 k-mesh, bands at 3 k-points): 10 s on 16 vCPUs (AMD EPYC).", "Our DFT code, r²SCAN single point with band energies (2 atoms, 7×7×7 k-mesh, bands at 4 k-points): 5 s on 4 vCPUs (Intel Xeon).", "Our DFT code, r²SCAN DFPT Γ-point phonons, permittivity and Born charges with their ground state (2 atoms, 9×9×9 k-mesh, further k-points of its own for the field's response): 20 s on 4 vCPUs (Intel Xeon).", "pydefect, finite-size charge corrections, 13 runs: 2 to 3 s each on 4 vCPUs, summing to 30 s.", "Our DFT code, DD-RSH-CAM single point of the perfect supercell for the step to the valence-band top (54 atoms, 1 k-point): 27 s on 16 vCPUs (Intel Xeon).", "Our DFT code, DD-RSH-CAM single point with band edges for the step to the valence-band top (2 atoms, 576 k-points): 32 s on 16 vCPUs (Intel Xeon).", "Its runs, timed or not, include those on the perfect crystal, and the semilocal search for the defect's structures."]}}